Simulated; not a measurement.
{"formula": "LiMnInCl4", "space_group": "P2_1/m", "property": "orbital make-up of the electronic states", "method": {"name": "r²SCAN+U+rVV10 (U = 1.7 eV on Mn), with Löwdin's projections of the states", "program": "our DFT code", "known_error": "In our tests on eleven compounds of Cr to Ni, VASP's U, which acts on other orbitals than our DFT code's, gave the d states 1 to 9 points more of the valence edge, in one made the lowest empty state another band's, and moved the d states' centre up by up to 0.4 eV and the anion's p down by up to 0.6 in the five where those were compared, while another choice of orbitals often changes a share by 10 to 60% of itself."}, "notes": ["Our DFT code projects the states on free atoms' orbitals, made orthogonal by Löwdin's method, and our own script averages over energy, so counts and shares are approximate.", "A shell's centre is the mean energy of the middle 80% of its filled states, over all its element's atoms, and its marks are the means around their 10% and 90% points. Its count includes its share of the bonds, so a formally empty shell has one too.", "Energies are from the valence-band top, and states are counted down to −12 eV, or −17 for In 5s, In 5p and Cl 3p. A shell may have gaps between its marks, so its centre is a mean and needn't be a level. Weight in a distant band can pull a mark far out, and the centre too.", "The U lowers the filled states of the shell that it acts on and raises the empty ones, so these figures depend on its size.", "The shares of the highest filled and the lowest empty state are means over any states that are degenerate with them. Those within 0.3 eV can differ, since a flatter band nearby can outweigh that state.", "The rest of the states lies in shells that aren't named, such as most elements' outer s, or in no orbital, as between the atoms. Most metals' empty p shells aren't projected on, so their neighbours' counts and shares take in part of that weight.", "These states are calculated without spin–orbit coupling, which would split In 5p.", "The remaining notes are on the crystal's structure and ground state.", "In our tests on five chlorides and bromides, the gap in r²SCAN with a U was up to 1.5 eV too narrow.", "r²SCAN+U+rVV10 can choose the wrong magnetic order, or give one to a crystal that really has none."], "caution": "The crystal's structure or ground state is in some doubt; see the notes after the results.", "values": {"filled_shells": {"Mn 3d": {"electrons_per_atom": 5.2, "centre_eV": -3.23, "lower_mark_eV": -4.4, "upper_mark_eV": -1.3}, "In 5s": {"electrons_per_atom": 1.9, "centre_eV": -1.72, "lower_mark_eV": -4.6, "upper_mark_eV": -0.1}, "In 5p": {"electrons_per_atom": 0.8, "centre_eV": null, "lower_mark_eV": null, "upper_mark_eV": -1.1}, "Cl 3p": {"electrons_per_atom": 5.6, "centre_eV": -2.55, "lower_mark_eV": -4.3, "upper_mark_eV": -1.1}}, "shares_within_0.3_eV_of_the_valence_band_top_percent": {"In 5s": 47, "Cl 3p": 44, "Mn 3d": 4, "In 5p": 3, "the rest": 2}, "shares_within_0.3_eV_of_the_conduction_band_bottom_percent": {"Mn 3d": 45, "In 5p": 40, "Cl 3p": 4, "the rest": 12}, "shares_of_the_highest_filled_state_percent": {"Cl 3p": 46, "In 5s": 45, "Mn 3d": 5, "In 5p": 3, "the rest": 1}, "shares_of_the_lowest_empty_state_percent": {"In 5p": 61, "Mn 3d": 24, "Cl 3p": 5, "the rest": 11}}, "structure": {"cell": {"a": 6.309, "b": 6.703, "c": 7.98, "beta": 97.82}, "sites": [["Li", "2e", 0.1435, 0.25, 0.3099], ["Mn", "2e", 0.6705, 0.25, 0.4467], ["In", "2e", 0.3125, 0.25, 0.9044], ["Cl", "2e", 0.0509, 0.25, 0.5795], ["Cl", "2e", 0.8107, 0.25, 0.1598], ["Cl", "4f", 0.3987, -0.0053, 0.3036]], "relaxed_in": "r²SCAN+U+rVV10 (U = 1.7 eV on Mn)", "starting_structure": "a calculated one from the Alexandria database"}, "ground_state": {"method": "r²SCAN+U+rVV10", "program": "our DFT code", "energy_above_hull_meV_per_atom": 81, "magnetic_order": "antiferromagnetic"}, "notes_on_the_results": {"notes": ["Part of In 5p lies far down, among the s bands, which pull its lower mark down to −14.9 eV, and can pull its centre too, which comes out at −4.96 eV, so neither is given as a value.", "The remaining notes are on the crystal's structure and ground state.", "The crystal's relaxation moved far from the starting structure."]}, "run_times": {"this_property": ["Our DFT code, r²SCAN+U+rVV10 single point with density of states (14 atoms, 4×4×4 k-mesh, 567-point k-mesh for the density of states, spin-polarised): 2.6 min on 16 vCPUs (Intel Xeon)."]}}